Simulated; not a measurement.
{"molecule": "Pd(hfac)2", "what": "The cross section and rate for the ionisation of bis(hexafluoroacetylacetonato)palladium by electrons, with its polarisability, in the gas", "formula": "C10H2F12O4Pd", "ligands": {"hfac": "hexafluoroacetylacetonato"}, "about": "Each species is calculated as one molecule in vacuum, in its lowest form found. Molecules are chosen to fill series, and some have never been made.", "series": ["The ions of Pd(hfac)X, in the gas", "The ions of PdX2, in the gas", "The ions of PdH₂₋ₙ(hfac)ₙ, in the gas", "The ions of PdF₂₋ₙ(hfac)ₙ, in the gas", "The ions of Pd(OH)₂₋ₙ(hfac)ₙ, in the gas"], "method": {"structure": "The lowest form found of the neutral, a singlet, from starts that the learned potential OrbMol-v2 proposed. It was relaxed in ωB97X-D3(BJ), in PySCF.", "cross_section": "The binary-encounter-Bethe (BEB) model of Kim and Rudd (Phys. Rev. A 50, 3954), a formula with no fitted constant, on the binding and kinetic energies of Hartree–Fock orbitals from PySCF 2.15.1. Those are in def2-TZVP. The level with the largest share (80%) of the orbital that ωB97X-D3(BJ)'s ion lacks is moved to ωB97M-V's vertical ionisation energy, as is any that lies above that, and the others keep Hartree–Fock's energies, which are often too deep. The rates depend strongly on those levels, so they're rougher than the peak. It's the total over all the ions that a collision gives, but leaves out excitation followed by autoionisation. Orbitals of like energies are listed together. Atoms beyond Ne have that basis uncontracted, and SBKJC core potentials, after Huo and Kim (Chem. Phys. Lett. 319, 576). Ionisation from those cores is left out.", "dipole_and_polarisability": "ωB97M-V without its VV10 term, in PySCF, with all electrons in x2c-TZVPPall and diffuse functions. The polarisability is the electronic part alone, from the dipole in small static fields."}, "checks_against_measurements": ["On 1 measured peak cross section of a transition metal's compound, BEB on Hartree–Fock's levels is off by 0.30 Å² (2.0%), but that is too few to judge. BEB on G₀W₀'s levels is off by 9.7%.", "The rates, and the cross sections away from the peak, aren't checked.", "On 16 measured polarisabilities (of hydrides, halides, three metallocenes and OsO4), ωB97M-V is off by a mean of 0.31 Å³ (3.6%), which passes the limit of 6% that was set beforehand, as do its trends. It had no case like this one, so this counts as unchecked."], "vertical_ionisation_energy_eV": {"ωB97M-V": 9.78, "PBE0-D3(BJ)": 9.34, "r²SCAN-D4": 8.99, "B2GP-PLYP-D3(BJ)": 9.96}, "Hartree–Fock_orbitals_[binding_eV,kinetic_eV,electrons]": [[10.7, 46.6, 2, "moved to the ionisation energy"], [11.1, 39.1, 2], [13.0, 76.4, 2], [13.5, 67.5, 2], [13.9, 81.7, 2], [14.5, 65.9, 4], [14.6, 79.8, 4], [16.2, 56.4, 2], [16.5, 77.0, 2], [16.8, 57.6, 2], [17.4, 51.3, 2], [17.4, 59.6, 4], [17.6, 71.7, 4], [17.9, 58.9, 2], [18.3, 94.6, 8], [18.8, 88.1, 16], [18.9, 70.8, 2], [19.4, 63.9, 2], [19.8, 79.8, 6], [20.0, 83.3, 10], [20.6, 65.6, 4], [21.1, 61.7, 2], [21.8, 66.5, 4], [22.2, 59.3, 2], [23.1, 74.7, 16], [24.2, 60.9, 4], [25.3, 69.1, 4], [27.5, 68.6, 4], [28.8, 63.5, 4], [30.7, 49.8, 4], [39.6, 71.2, 8], [45.2, 105.0, 16], [47.7, 91.1, 8], [72.0, 70.8, 6], [111.5, 44.9, 2], [309.2, 436.0, 12], [314.0, 436.5, 8], [561.2, 794.4, 8], [717.4, 1013.4, 24]], "BEB_cross_section_Å²": {"10 eV": 0.0233, "12 eV": 0.332, "15 eV": 1.16, "20 eV": 4.07, "30 eV": 13.5, "50 eV": 25.3, "70 eV": 30.4, "100 eV": 32.9, "200 eV": 30.3, "500 eV": 20.0, "1000 eV": 12.8}, "its_peak": {"eV": 114, "Å²": 33.0}, "BEB_rate_coefficient_for_Maxwellian_electrons_m³_per_s": {"kT = 2 eV": {"value": 2.1e-16, "with_the_methods'_highest_and_lowest_ionisation_energies": [2e-16, 2.8e-16]}, "kT = 3 eV": {"value": 2.1e-15, "with_the_methods'_highest_and_lowest_ionisation_energies": [2e-15, 2.4e-15]}, "kT = 5 eV": {"value": 1.8e-14, "with_the_methods'_highest_and_lowest_ionisation_energies": [1.8e-14, 1.9e-14]}, "kT = 10 eV": {"value": 1.3e-13, "with_the_methods'_highest_and_lowest_ionisation_energies": [1.3e-13, 1.4e-13]}}, "in_ωB97M-V": {"dipole_moment_D": 0.0, "mean_polarisability_Å³": 27.6}, "atoms_in_ωB97X-D3(BJ)_Å": "Pd 0.000 0.000 0.000; F -2.476 3.196 2.296; C -3.199 2.323 1.582; F -4.221 2.987 1.023; F -3.704 1.407 2.417; C -2.301 1.639 0.526; O -1.355 0.993 1.051; C -2.606 1.798 -0.830; C -1.836 1.217 -1.844; C -2.238 1.450 -3.318; F -1.253 2.091 -3.960; F -2.449 0.277 -3.926; F -3.355 2.185 -3.429; O -0.806 0.499 -1.740; H -3.471 2.394 -1.106; F 3.709 -1.397 -2.414; C 3.203 -2.316 -1.584; F 4.225 -2.981 -1.025; F 2.482 -3.187 -2.302; C 2.303 -1.636 -0.527; O 1.355 -0.992 -1.052; C 2.607 -1.797 0.829; C 1.836 -1.219 1.843; C 2.236 -1.454 3.318; F 3.353 -2.189 3.428; F 1.251 -2.097 3.958; F 2.447 -0.282 3.927; O 0.806 -0.501 1.740; H 3.473 -2.393 1.105", "run_times": ["ωB97X-D3(BJ) relaxations of a neutral species, with its vibrations, and its single points in four functionals and with spin–orbit coupling, and its ions at that structure, its Hartree–Fock orbitals and its dipole in small fields, in PySCF (29 atoms): 25,873 s on 60 vCPUs (AMD EPYC).", "ωB97X-D3(BJ) single points of a neutral and its cation, with the neutral's Hartree–Fock orbitals, in PySCF (29 atoms): 356 s on 60 vCPUs (Intel Xeon)."]}